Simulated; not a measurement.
{"formula": "Y5Ge2Bi", "space_group": "I4/mcm", "property": "electric field gradients and quadrupole couplings", "method": {"name": "r²SCAN", "program": "dft", "known_error": "In our tests on 74 crystals, none a known magnet or with a U, 83 quadrupole couplings lay typically 10% from the measured ones, but small ones can be far off, and in four salts with nearly degenerate d orbitals Fe's Mössbauer splittings were mostly 1.6 to 3 times too large."}, "notes": ["The gradients are for atoms at rest. Vzz is the tensor's principal value of largest size. A coupling is the size of eQVzz/h, for the isotope's tabulated quadrupole moment Q (Stone, IAEA, INDC(NDS)-0833, 2021, and for Bi arXiv:2503.19488). A site's number counts its element's sites in the structure's order. The gradients are calculated with harder PAW data than usual, which can change the gradients at elements other than Bi by about a tenth.", "Spin–orbit coupling is left out, which can move the gradients at and beside Bi. In our tests it moved some heavy elements' by next to nothing, and Bi's in Bi₂Se₃ by over half.", "The gradients are those of the magnetic state, whose order, uneven filling of the orbitals or slight distortion can give a site a gradient or an asymmetry that the structure's symmetry forbids. Where it makes a site's atoms differ, the largest is given. An NQR line leaves out the hyperfine field of that order, which would split it."], "caution": "Some of these results are doubtful; see the notes after them.", "structure": {"cell": {"a": 7.917, "c": 13.659}, "sites": [["Y", "4c", 0, 0, 0], ["Y", "16l", 0.1544, 0.6544, 0.1397], ["Ge", "8h", 0.3486, 0.8486, 0], ["Bi", "4a", 0, 0, 0.25]], "relaxed_in": "r²SCAN", "starting_structure": "a calculated one from the Alexandria database"}, "values": {"sites": {"Y1": {"Vzz_1e21_V_per_m2": 12.4, "asymmetry": 0.0}, "Y2": {"Vzz_1e21_V_per_m2": -5.3, "asymmetry": 0.45}, "Ge": {"Vzz_1e21_V_per_m2": -2.85, "asymmetry": 0.57, "isotope": "73Ge", "quadrupole_coupling_size_MHz": 13.5, "highest_NQR_line_MHz": 2.19}, "Bi": {"Vzz_1e21_V_per_m2": 2.2, "asymmetry": 0.0, "Vzz_axis": "along c (towards a neighbouring Y)", "isotope": "209Bi", "quadrupole_coupling_size_MHz": 22.4, "highest_NQR_line_MHz": 3.74}}}, "ground_state": {"method": "r²SCAN", "program": "dft", "energy_above_hull_meV_per_atom": 36, "magnetic_order": "ferromagnetic"}, "notes_on_the_results": {"notes": ["By Löwdin's projections, Bi's p orbital along the axis of Vzz holds 1.29 electrons, and the two across it 1.30 each on average. These counts move charge from anions to cations, so they compare only between sites with like neighbours, and to about 0.03 electron. In our tests an imbalance of under 0.2 electron followed the gradient poorly.", "At Y1, Y2 and Ge, a coarser mesh of k-points may change the gradient by up to a quarter, or by 0.04 × 10²¹ V/m² where it is small.", "The remaining notes are on the crystal's structure and ground state.", "DFT often gives a metal weak moments that the real one lacks, so this one's may not be real."]}, "run_times": {"this_property": ["r²SCAN single point with electric field gradients, 2 runs (16 atoms, spin-polarised, 800 eV cutoff): 3.2 min (200 k-points) and 5.7 min (432 k-points) on 16 vCPUs (Intel Xeon).", "r²SCAN single point (16 atoms, 200 k-points, spin-polarised): 30 s on 16 vCPUs (AMD EPYC).", "Together these used 2.5 vCPU-hours."]}}